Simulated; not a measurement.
{"formula": "ZnInAsTe", "space_group": "R3m", "property": "refractive index and optical absorption", "method": {"name": "r²SCAN+rVV10 by independent particles, moved to HSE06's gap, without excitons, local fields, phonons or spin–orbit coupling", "program": "dft", "known_error": "In our tests on 54 crystals with direct gaps over 1.2 eV, it missed the refractive index measured below the gap by 3% on average, while Abbe numbers were about a quarter too high, and absorption near the edge was often only half the measured."}, "notes": ["The onsets share the error of HSE06's gap. In our tests on 150 semiconductors to which it gave 1 to 4 eV, HSE06 missed the measured gap by 0.3 eV on average, and was up to about 1 eV too narrow in ionic ones.", "The remaining notes are on the crystal's structure and ground state.", "Without spin–orbit coupling, a narrow gap in r²SCAN+rVV10 of a compound of Sb, Te, Hg or Tl can be too wide as well as too narrow.", "With spin–orbit coupling a gap in r²SCAN+rVV10 is usually too narrow, so it needn't be nearer the real one than the gap without."], "caution": "Some of these results are doubtful; see the notes after them.", "values": {"refractive_index_at_long_wavelengths": 3.08, "electronic_permittivity": 9.51, "refractive_index_at_589_nm": 3.44, "refractive_index_at_589_nm_by_polarisation": {"across c": 3.45, "along c": 3.44}, "birefringence_at_long_wavelengths": 0.022, "birefringence_at_589_nm": 0.005, "abbe_number": null, "onset_of_direct_absorption_at_1_per_μm_eV": 1.07, "onset_above_band_gap_eV": 0.05, "onset_of_direct_absorption_at_10_per_μm_eV": 2.36, "direct_absorption_at_589_nm_per_μm": 6.7, "efficiency_of_an_ideal_solar_cell_0.5_μm_thick_by_direct_absorption_percent": 29.5}, "structure": {"cell": {"a": 4.302, "c": 21.1}, "sites": [["Zn", "3a", 0, 0, 0], ["In", "3a", 0, 0, 0.4875], ["As", "3a", 0, 0, 0.1148], ["Te", "3a", 0, 0, 0.6226]], "relaxed_in": "r²SCAN+rVV10", "starting_structure": "a calculated one, made by putting other elements into a structure from the Materials Project or the Crystallography Open Database and relaxing it with the learned potential PET-OMat"}, "ground_state": {"method": "r²SCAN+rVV10", "program": "dft", "energy_above_hull_meV_per_atom": 10, "magnetic_order": "none"}, "notes_on_the_results": {"notes": ["Every transition is moved up by 0.36 eV, which makes the least direct gap 1.02 eV, as in HSE06. That is also its band gap.", "The transition across r²SCAN+rVV10's least direct gap, at Γ, is allowed: its Kane energy 2|p|²/m is 8.2 eV, as a mean over polarisations (12 across c and 0.00 along c). That is summed over the 2 transitions within about 0.03 eV of the lowest. Another strong transition lies only 0.04 eV higher, and isn't counted.", "The polarisations' onsets lie close together: their spread, from where one reaches 1 per μm to where all do, is 0.05 eV.", "Up to 8 eV, the mean ε₂, smoothed, has peaks of 9.7 at 3.0 eV, 19 at 4.9 eV and 9.5 at 6.4 eV.", "Light of 589 nm lies above the direct gap, so the index there is the real part of a complex one, which we haven't tested and which can change fast with the wavelength. The mean index rises by 0.3276 from 656 to 486 nm, for an Abbe number of 7.5, which doesn't count, since the crystal absorbs at or near those wavelengths.", "Sunlight (AM1.5G) offers 47.3 mA/cm² above the band gap of 1.02 eV, of which a film 500 nm thick on a mirror, with no reflection at its front, absorbs 44.2. With only the radiative loss of a perfect absorber with that gap, a film's efficiency would be 29.5%.", "Spin–orbit coupling, which is left out, narrows the least direct gap by 0.21 eV, and may move the onsets by as much. The absorption at 589 nm could then be much stronger."]}, "run_times": {"this_property": ["HSE06 single point with band energies (4 atoms, 196 k-points, bands at 2 k-points): 28 s on 16 vCPUs (AMD EPYC).", "r²SCAN+rVV10 single point with independent-particle optics, 2 runs (4 atoms, 256 k-points): 12 s (1 k-point for the optics, 7 empty bands) and 3.2 min (21 empty bands) on 4 vCPUs (AMD EPYC).", "Together these used 21 vCPU-minutes."]}}